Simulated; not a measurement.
{"film": "amorphous In–Ga–Zn oxide (In:Ga:Zn = 10:1:1)", "defect": "an oxygen vacancy", "method": "Plane-wave PAW DFT in VASP 6.6.1, with the potentials In_d, Ga_d_GW, Zn, O and H, at 450 eV, in a periodic amorphous cell of about 72 metal atoms, made self-consistent at the one k-point (¼, ¼, ¼). Each run begins with a rough one in PBEsol, which in a charged cell gives a BRMIX warning, as it starts from neutral atoms. Every run is a single point at a structure that r²SCAN relaxed in our DFT code, in a cell that a learned potential had quenched. A defect's structure is a minimum from a search about one site. It needn't be the lowest there, nor its charge the stable one. The cell has one defect for about 100 O, and a uniform background cancels any charge. Its O are matched to the perfect film's by the least movement, which also names any vacant site, and a distance from the defect is from the nearest of that site and its H. r²SCAN and LAK are meta-GGAs, and HSE06 is a screened hybrid. A quadrupole coupling, as NMR sees it, is C_Q = eQV_zz/h, where V_zz is the largest principal value in size of the electric field gradient at the nucleus, with the atoms at rest and no spin. η is that tensor's asymmetry, from 0 to 1, and near 1 the sign of C_Q means little. Q is 2.85783 for ²H, −25.58 for ¹⁷O, 772 for ¹¹⁵In, 107 for ⁷¹Ga and 122 for ⁶⁷Zn, in mb (Pyykkö, Mol. Phys. 116, 1328, 2018), the last good to 8%. The cores are frozen, so their polarisation is left out. The atoms described are any H, any hydroxyl's O, the nearest metal to any H on metal and, where electrons are trapped, the nearby metal or pair of metals whose spheres gain most s electrons in r²SCAN. Beside an H, those must also match the metals that hold the electrons in our DFT code. If that leaves no O or no metal, the most changed one is added, which is that within 4 Å whose 1s level the defect moves most, up or down. In, Ga and Zn count as bonded to O within 2.65, 2.35 and 2.5 Å, and to H within 2.45, 2.2 and 2.25, and H to O within 1.3. Sites with no such form, which can be most of them, give no value. Two sites that lead to one form count once, and a quantity is over those that have it in all its methods.", "film's_making": "The film is modelled by 7 cubic, periodic and stoichiometric cells of 177 atoms, with no surface and no hydrogen of their own. A learned potential cooled each from a melt, at 30 K/ps from 1,900 to 700 K, at no pressure. Most compositions were cooled more slowly, but those like this one then tend to crystallise. 1 more of this film's cells was dropped for beginning to crystallise. r²SCAN relaxed the cells to zero pressure, though a cube keeps a shear stress of about 1 GPa, and aged them: it put a vacancy (neutral, and +2) or a proton at each O, or a hydride beside each metal atom, relaxed, undid that and relaxed again, and kept any form that was over 0.04 eV lower with no O–O or metal–metal bond. A wider search can still find lower ones. A sputtered or ALD film isn't made so, and its structure may differ.", "known_errors": "Against PySCF's r²SCAN with all electrons in 11 small molecules, the gradients at In, Ga and Zn were on average 10 to 12% too small with the usual potentials, and 2 to 4% with semicore ones, which free the next s and p shells. With either they were about 4% too small at O, and 3% too large at H. In four cells of amorphous InGaZnO₄, semicore potentials raised In's by 10%, Ga's by 9% and Zn's by 4%. No value here is corrected for that. In five defects' cells with the usual potentials, a cutoff of 600 eV or four k-points moved an element's in r²SCAN by under 1% on average. No larger cell was tried, and no second code has repeated a film.", "lab_check": "Against seven measured couplings of Zn, Ga and O in crystalline oxides and hydroxides, r²SCAN's median miss was 20%, which misses our bar of 15%, LAK's 20% and HSE06's 18%. r²SCAN's were 20 to 26% too small at three Ga, 43% at the one Zn, and up to 17% too large at three O. With semicore potentials, which we tried afterwards, its median miss was 18%. We found none at In or H, or in a film.", "summary_of": "Quadrupole couplings", "density_g/cm³": 6.57, "cells": 7, "the size of ¹¹⁵In's C_Q at a metal with a share of the trapped electrons at charge 0, in MHz": {"values": 42, "how_many_of_those_are_of_a_form_that": {"is shallow in r²SCAN, and may ionise in a larger cell": 18, "leaves a lasting rearrangement of the film": 6, "lies over another that a wider search found at its site": 2}, "mean": {"r²SCAN": 197, "LAK": 201, "HSE06": 210}, "standard_deviation": {"r²SCAN": 76, "LAK": 79, "HSE06": 81}, "most": {"LAK": 362, "HSE06": 371}, "mean_by_the_atom's_neighbours,_or_for_a_hydroxyl's_H_by_its_O's": {"3 O (7 values)": {"r²SCAN": 271, "LAK": 282, "HSE06": 289}, "4 O (24 values)": {"r²SCAN": 188, "LAK": 191, "HSE06": 200}, "5 O (11 values)": {"r²SCAN": 170, "LAK": 172, "HSE06": 180}}}, "the size of ¹¹⁵In's C_Q at the most changed metal within 4 Å at charge +2, in MHz": {"values": 26, "how_many_of_those_are_of_a_form_that": {"lies over another that a wider search found at its site": 4, "leaves a lasting rearrangement of the film": 6, "relaxes to another structure in HSE06": 1}, "mean": {"r²SCAN": 271, "LAK": 268, "HSE06": 287}, "standard_deviation": {"r²SCAN": 114, "LAK": 112, "HSE06": 120}, "least": {"LAK": 61, "HSE06": 68}, "most": {"r²SCAN": 549, "LAK": 541, "HSE06": 578}, "mean_by_the_atom's_neighbours,_or_for_a_hydroxyl's_H_by_its_O's": {"4 O (5 values)": {"r²SCAN": 391, "LAK": 385, "HSE06": 414}, "5 O (19 values)": {"r²SCAN": 254, "LAK": 251, "HSE06": 270}}}, "the size of ¹⁷O's C_Q at the most changed O within 4 Å at charge +2, in MHz": {"values": 33, "how_many_of_those_are_of_a_form_that": {"lies over another that a wider search found at its site": 7, "leaves a lasting rearrangement of the film": 9, "relaxes to another structure in HSE06": 2}, "mean": {"r²SCAN": 3.29, "LAK": 3.09, "HSE06": 3.46}, "standard_deviation": {"r²SCAN": 1.41, "LAK": 1.31, "HSE06": 1.48}, "least": {"r²SCAN": 0.53, "LAK": 0.41, "HSE06": 0.65}, "most": {"r²SCAN": 6.36, "LAK": 5.95, "HSE06": 6.62}, "mean_by_the_atom's_neighbours,_or_for_a_hydroxyl's_H_by_its_O's": {"In2GaZn (3 values)": {"r²SCAN": 3.17, "LAK": 3.04, "HSE06": 3.27}, "In3 (6 values)": {"r²SCAN": 4.44, "LAK": 4.1, "HSE06": 4.7}, "In3Zn (8 values)": {"r²SCAN": 2.49, "LAK": 2.34, "HSE06": 2.63}, "In4 (10 values)": {"r²SCAN": 2.39, "LAK": 2.28, "HSE06": 2.48}}}, "the size of ¹⁷O's C_Q at the most changed O within 4 Å at charge 0, in MHz": {"values": 26, "how_many_of_those_are_of_a_form_that": {"is shallow in r²SCAN, and may ionise in a larger cell": 11, "leaves a lasting rearrangement of the film": 4, "lies over another that a wider search found at its site": 1, "relaxes to another structure in HSE06": 1}, "mean": {"r²SCAN": 3.59, "LAK": 3.32, "HSE06": 3.79}, "standard_deviation": {"r²SCAN": 1.49, "LAK": 1.36, "HSE06": 1.56}, "least": {"r²SCAN": 1.1, "LAK": 1.05, "HSE06": 1.13}, "mean_by_the_atom's_neighbours,_or_for_a_hydroxyl's_H_by_its_O's": {"In2Ga (4 values)": {"r²SCAN": 4.76, "LAK": 4.37, "HSE06": 5.0}, "In3 (6 values)": {"r²SCAN": 5.14, "LAK": 4.7, "HSE06": 5.44}, "In4 (8 values)": {"r²SCAN": 2.43, "LAK": 2.28, "HSE06": 2.55}}}, "the size of ⁶⁷Zn's C_Q at the most changed metal within 4 Å at charge +2, in MHz": {"values": 5, "how_many_of_those_are_of_a_form_that": {"leaves a lasting rearrangement of the film": 2, "lies over another that a wider search found at its site": 2, "relaxes to another structure in HSE06": 1}, "mean": {"r²SCAN": 30.8, "LAK": 31.3, "HSE06": 31.2}, "standard_deviation": {"r²SCAN": 11.5, "LAK": 11.6, "HSE06": 11.9}, "least": {"HSE06": 22.2}, "most": {"r²SCAN": 49.9, "LAK": 50.5, "HSE06": 50.9}}, "the size of ⁷¹Ga's C_Q at a metal with a share of the trapped electrons at charge 0, in MHz": {"values": 7, "how_many_of_those_are_of_a_form_that": {"is shallow in r²SCAN, and may ionise in a larger cell": 2, "leaves a lasting rearrangement of the film": 1, "relaxes to another structure in HSE06": 1}, "mean": {"r²SCAN": 14.3, "LAK": 14.6, "HSE06": 14.7}, "standard_deviation": {"r²SCAN": 4.0, "LAK": 4.4, "HSE06": 4.1}, "least": {"r²SCAN": 8.2, "LAK": 8.0, "HSE06": 8.7}}}